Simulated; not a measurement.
{"formula": "PaV3O6", "space_group": "R3", "property": "Bader charges", "method": {"name": "r²SCAN+U (U = 1 eV on V), with Bader's analysis of the density", "program": "our DFT code", "known_error": "In our tests on over 100 crystals, our DFT code's and VASP's mean charges of an element differed by 0.01 e in the median, and by about 0.3 e at most, in perchlorates, where our DFT code's match a calculation with all the electrons."}, "notes": ["Sites are numbered by element in the order of the structure's list, and are given only where an element's atoms differ by 0.05 e or more.", "A Bader charge is not an oxidation state: in a salt it's usually smaller, and in an alloy it also counts how the atoms share the space.", "Our own script averages the atoms' charges, and gives any maximum of the density on a bond between two like atoms of a non-metal or metalloid to those atoms.", "The values leave out spin–orbit coupling.", "The remaining notes are on the crystal's structure and ground state.", "Few compounds of Pa have been made, so a missing competing phase is likelier than usual.", "In our tests on oxides, the gap in r²SCAN with a U missed measured ones by 0.5 eV on average, and was about as often too wide as too narrow.", "r²SCAN+U can choose the wrong magnetic order, or give one to a crystal that really has none."], "values": {"mean_charges_e": {"Pa": 2.8, "V": 1.72, "O": -1.33}, "charges_of_unlike_sites_e": {"V1": 1.6, "V2": 1.89, "V3": 1.66}, "mean_basin_volumes_Å3": {"Pa": 15.9, "V": 9.0, "O": 12.4}}, "structure": {"cell": {"a": 5.328, "c": 14.307}, "sites": [["Pa", "3a", 0, 0, 0], ["V", "3a", 0, 0, 0.2], ["V", "3a", 0, 0, 0.5068], ["V", "3a", 0, 0, 0.7008], ["O", "9b", 0.0502, 0.3654, 0.269], ["O", "9b", 0.0163, 0.6659, 0.772]], "relaxed_in": "r²SCAN+U (U = 1 eV on V)", "starting_structure": "a calculated one from the Alexandria database"}, "ground_state": {"method": "r²SCAN+U", "program": "our DFT code", "energy_above_hull_meV_per_atom": 39, "magnetic_order": "ferrimagnetic"}, "run_times": {"this_property": ["Our DFT code, r²SCAN+U single point with Bader charges (10 atoms, 7×7×7 k-mesh, spin-polarised): 1.8 min on 4 vCPUs (Intel Xeon)."]}}